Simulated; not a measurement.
{"formula": "Ti3GeC2", "space_group": "P6_3/mmc", "property": "relaxed structure and ground state", "method": {"name": "r²SCAN+D4", "program": "dft", "in_general": "The crystal is relaxed with density functional theory in a plane-wave PAW code, using r²SCAN+D4, with spin. That is r²SCAN, a meta-GGA functional, with the D4 correction for dispersion forces. DFT starts from a learned potential's guess (PET-MAD or PET-OMat) where that lies near the starting structure, and from the starting structure too where the guess goes far. A few collinear magnetic orders are tried wherever a moment survives, and the relaxation keeps the starting symmetry unless such an order lowers it. All this is at 0 K, for perfectly ordered crystals, without zero-point energy, spin–orbit coupling or a Hubbard U. D4 adds an attraction between pairs of atoms, whose strength goes by their elements, their numbers of neighbours and their estimated charges, and a term for triples. For many elements the pairs' strength can change abruptly with the number of neighbours, which put steps of up to 40 meV per atom in the energies of their measured crystals as we scaled the cells. Such steps turned up with Be, Na, Mg, K, Ca, Cr, Mn, Fe, Co, Ni, Rb, Sr, Tc, Ru, Pd, In, Sn, Cs, Ba, Eu, Re, Os, Tl and Pb, though seldom with some of them. Smaller ones, of up to about 7 meV per atom, also turned up with some of the other elements, most often Mo and W."}, "structure": {"cell": {"a": 3.083, "c": 17.759}, "sites": [["Ti", "2a", 0, 0, 0], ["Ti", "4f", "1/3", "2/3", 0.1329], ["Ge", "2b", 0, 0, 0.25], ["C", "4f", "1/3", "2/3", 0.572]], "relaxed_in": "r²SCAN+D4", "starting_structure": "a calculated one from the Materials Project", "before_relaxation": {"space_group": "P6_3/mmc", "cell": {"a": 3.092, "c": 17.814}, "sites": [["Ti", "2a", 0, 0, 0], ["Ti", "4f", "1/3", "2/3", 0.133], ["Ge", "2b", 0, 0, 0.25], ["C", "4f", "1/3", "2/3", 0.572]]}}, "values": {"volume_Å3_per_atom": 12.18, "density_g_per_cm3": 5.46, "formation_energy_eV_per_atom": -0.978, "band_gap_eV": 0.0, "magnetic_order": "none"}, "notes_on_the_results": {"notes": ["Relaxed Ti₃GeC₂: space group P6_3/mmc, 12 atoms in the primitive cell, 12.18 Å³ per atom, 5.46 g/cm³", "Neighbours: Ti1 has 6 C at 2.19 Å and 12 Ti (6 at 2.96 and 6 at 3.08 Å) [TiC₆ octahedron]. Ti2 has 3 C at 2.08 Å, 3 Ge at 2.74 Å and 9 Ti (3 at 2.96 and 6 at 3.08 Å). Ge has 6 Ti at 2.74 Å and 6 Ge at 3.08 Å [anticuboctahedron]. C has 6 Ti (3 at 2.08 and 3 at 2.19 Å) [CTi₆ octahedron, angles 87 to 95°].", "Formation energy: −0.978 eV per atom, from ω-Ti (space group P6/mmm; r²SCAN+D4 puts this form 18 meV per atom lower than hcp Ti), Ge (space group Fd-3m) and graphite (space group P6_3/mmc).", "Magnetism: no moments. No lower state came from starting with parallel spins.", "Band gap (r²SCAN+D4): none, so it is a metal. The density of states at the Fermi level, averaged over about 0.1 eV, is 0.32 per eV per atom."]}, "run_times": {"this_calculation": ["r²SCAN+D4 single point, 5 runs (12 atoms): from 8 s (288 k-points, light settings) to 12 s (288 k-points, spin-polarised, light settings) on 4 vCPUs (AMD EPYC), summing to 50 s.", "r²SCAN+D4 relaxation (12 atoms, 432 k-points, 6 steps): 8 s on 16 vCPUs (Intel Xeon).", "r²SCAN+D4 single point with band energies (12 atoms, 507 k-points, bands at 153 k-points): 12 s on 16 vCPUs (AMD EPYC).", "Together these used 8.7 vCPU-minutes."]}}